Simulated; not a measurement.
{"formula": "Hf2Ag", "space_group": "I4/mmm", "property": "surface energy and work function", "of": {"face": "(1 0 1)", "termination": "half a plane of Ag, with Hf at 1.04 Å beneath it as cut"}, "method": {"name": "r²SCAN on a slab", "program": "dft", "known_error": "In our r²SCAN tests, work functions were 0.2 eV too low on average and up to 0.7 (37 faces of 16 crystals), and five elements' mean surface energies within 21% of measurement; compounds' are untested."}, "notes": ["The surface stress is rough: in our test on one face of a metal, it went from 0.8 to 1.9 N/m with the mesh and the thickness.", "The cut leaves half of one plane on each side, and a face that ends in a whole plane can have very different values.", "The slab is bare and stoichiometric. A learned potential (PET-OMat) chose its cut and starting positions, from which r²SCAN relaxed it. A reconstruction may have been missed, and no other thickness was tried.", "The values leave out spin–orbit coupling."], "values": {"surface_energy_J_per_m2": 2.07, "work_function_eV": 3.77, "tensile_surface_stress_averaged_over_directions_N_per_m": 2.3, "outer_atoms_move_out_from_slab_middle_A": {"Ag": -0.06}}, "structure": {"cell": {"a": 3.206, "c": 11.943}, "sites": [["Hf", "4e", 0, 0, 0.3353], ["Ag", "2a", 0, 0, 0]], "relaxed_in": "r²SCAN", "starting_structure": "a calculated one from the Materials Project", "slab": {"atoms": 30, "thickness_A": 15.5, "surface_cell": {"a": 3.21, "b": 12.37, "gamma": 90.0}}}, "ground_state": {"method": "r²SCAN", "program": "dft", "energy_above_hull_meV_per_atom": 0, "magnetic_order": "none"}, "notes_on_the_results": {"notes": ["The cut breaks 20.2 Hf–Ag (3.00 Å), 20.2 Hf–Hf (3.05 to 3.21 Å) and 5.0 Ag–Ag (3.21 Å) bonds per nm², for the two new faces together.", "Another cut of this face gives 2.09 J/m², as the mean of its two sides."]}, "run_times": {"this_property": ["The learned potential PET-OMat, first guess at the structure, which DFT may not use (3 atoms): 11 s on 4 vCPUs (AMD EPYC).", "The learned potential PET-OMat, screening and relaxations of candidate slabs, 3 runs (at most 112 atoms): from 36 s (1 face) to 60 s (13 faces) on 16 vCPUs, summing to 2.5 min.", "r²SCAN relaxation in a fixed cell, 5 runs (cell with vacuum): from 16 s (9 atoms, 144 k-points, 4 steps) to 83 s (30 atoms, 36 k-points, 6 steps) on 16 vCPUs (AMD EPYC), summing to 4.2 min.", "r²SCAN single point, 5 runs: from 31 s (3 atoms, 3,179 k-points) to 63 s (6 atoms, 1,785 k-points) on 4 vCPUs (AMD EPYC), summing to 4.0 min.", "r²SCAN single point, 5 runs: from 33 s (6 atoms, 1,683 k-points) to 93 s (15 atoms, 153 k-points, cell with vacuum) on 16 vCPUs (AMD EPYC), summing to 4.9 min.", "Together these used 3.3 vCPU-hours.", "These runs were for 5 cuts of its faces together."]}}